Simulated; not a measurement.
{"material": "amorphous SiO₂/largely crystalline HfO₂ with an oxide layer of 75% Ge and 25% Nb", "family": "dipole layers between amorphous silica and largely crystalline hafnia", "design": {"dopant": "Nb", "codopant": "Ge", "share": 75}, "added_cations_1e14_per_cm2": {"Ge": 5.44, "Nb": 1.81}, "method": "Learned potentials made this structure. NEP89 quenched the two films, and PET-MAD relaxed them, and then, with every mass set to 25 u, melted the middle of the stack at 5000 K, held it at 3200 K for 4.5 ps, cooled it to 1400 K in 9 ps and then to 100 K, and relaxed it. r²SCAN at 500 eV (PAW, Γ point, dipole correction) then relaxed it for up to 12 steps, towards 0.12 eV/Å. Atoms tagged 0 stayed where the potentials put them, and those tagged 2 moved as one body. The undoped stacks' and crystalline oxides' values were calculated beforehand in the DFT code, with the same PAW files. A threshold shift is the vacuum step of a blank, which is the same stack with a layer of HfO₂, less this stack's.", "check_against_measurements": "This method missed its check: for six elements, differences between mean shifts were 0.32 V off, where 0.25 was allowed and predicting no change gives 0.44. That supports a large change's direction, and not its size. The other quantities are unchecked. No measured shift was compared for Ge. No measured shift was compared for Nb.", "limits": "There is no silicon channel, gate metal or fixed charge, and the layer was put at the interface by hand. The potentials have no explicit long-range electrostatics. PET-MAD's energies favour large dipoles more than r²SCAN's do, so it probably exaggerates differences between layers. The slab's free faces can set its gap. The melt's height is fixed by an assumed volume for each oxide, which the added thickness mostly repeats.", "note": "This is one small glass. Its step scatters from glass to glass by 0.6 to 1.2 V, depending on the layer, so only the mean of many is a prediction. A state's shares are as the DFT code divides it among the atoms, and another division would give other shares.", "zero_of_the_shifts": "The blank only adds HfO₂ to HfO₂, which should shift nothing, yet its vacuum step lies 0.26 ± 0.05 V from that of the stack with no layer, for an unknown cause. So the zero of these shifts is unsure by about that much, and those from the blank were mostly more negative than the measured ones. This layer's mean shift is negative from the blank and positive from the stack with no layer, so the calculation doesn't show which way it moves a threshold.", "threshold_shift_of_all_cells_V": {"mean": -0.084, "standard_error": 0.078, "cells": 128, "mean_from_the_stack_with_no_layer": 0.18}, "r2SCAN": {"vacuum_step_hafnia_less_silica_eV": -1.433, "slab_gap_eV": 3.111, "highest_filled_state_shares": {"O": 0.95, "Si": 0.0, "Hf": 0.04, "Ge": 0.01, "Nb": 0.01}, "lowest_empty_state_shares": {"O": 0.37, "Si": 0.0, "Hf": 0.07, "Ge": 0.06, "Nb": 0.51}, "threshold_shift_V": -0.463, "largest_force_left_eV_per_angstrom": 0.057, "dopants": {"Ge": {"effective_coordination_number": 4.21, "oxygen_bond_angstrom": 1.775, "share_of_its_oxygens_on_Si": 0.31, "share_of_its_oxygens_on_Hf": 0.69}, "Nb": {"effective_coordination_number": 4.87, "oxygen_bond_angstrom": 1.922, "share_of_its_oxygens_on_Si": 0.27, "share_of_its_oxygens_on_Hf": 0.82}}, "Si_O_Si_bridges": 43, "oxygens_on_one_Si": 11, "O_O_bonds": 0}, "structure_from_the_learned_potentials": {"cell_angstrom": [10.5, 10.5, 29.0], "elements": "O O O O Si Si O Si Si Si Si O O Si O O O O Si O O O Si O O O Si Si O Si Si Si Si O O O O Si O O O Si O Si O O O O Si O O O O O O Si Si O Si O O O O O Si O O O O Si O O Hf O O O O O O O O O O O O O O Hf O Hf O Hf O O Hf O O O O O Hf Hf O Hf O O O O O Hf O Hf Hf Hf O Hf O Hf O Hf O O O O O O Hf Hf Hf O Hf O O O Hf Hf Hf O O O O Hf Hf O O O O Ge Ge Ge Ge O O O O O O O Nb O O Nb O O Ge Ge O O O", "tags": "1110011010111111010010010010010001010111011110111000001101001110101001011121111211222112221122121211212122222221122212121212111222121121211211121111111111111111111111111", "positions_angstrom": [[1.738, 3.185, 10.443], [9.649, 4.718, 12.143], [10.258, 2.724, 16.499], [1.158, 9.436, 7.137], [10.282, 9.322, 7.943], [6.416, 5.29, 13.438], [6.551, 10.387, 16.78], [3.871, 9.848, 6.451], [0.743, 5.134, 12.567], [7.702, 5.45, 6.403], [3.829, 0.216, 9.308], [3.202, 7.393, 13.181], [1.08, 5.638, 10.961], [7.478, 7.401, 11.701], [4.012, 6.651, 10.74], [0.551, 6.464, 13.537], [6.388, 6.367, 6.204], [2.438, 0.482, 10.084], [8.786, 3.986, 8.796], [4.925, 8.612, 6.281], [10.296, 4.444, 9.034], [4.45, 1.598, 8.773], [5.206, 7.167, 6.964], [1.097, 8.86, 11.72], [5.641, 7.363, 8.529], [8.546, 9.056, 5.363], [3.644, 6.139, 12.263], [4.771, 2.083, 7.26], [7.656, 3.997, 5.668], [1.225, 4.594, 9.744], [1.164, 9.407, 5.525], [3.706, 4.853, 7.86], [9.131, 0.048, 5.766], [4.888, 4.944, 9.019], [3.899, 6.18, 6.924], [8.09, 3.621, 10.206], [9.299, 10.493, 7.396], [8.445, 3.756, 11.773], [7.494, 0.642, 10.47], [3.441, 4.587, 15.316], [9.624, 7.906, 7.483], [10.092, 8.856, 11.102], [5.011, 5.451, 12.698], [8.917, 0.968, 11.184], [5.004, 9.992, 10.141], [0.422, 7.996, 5.117], [5.723, 0.745, 12.295], [6.701, 6.408, 10.655], [5.319, 6.344, 9.773], [3.931, 3.467, 7.028], [6.352, 2.299, 7.127], [4.395, 0.877, 6.216], [0.125, 0.099, 5.06], [2.744, 9.601, 5.267], [6.754, 8.849, 11.675], [4.433, 0.764, 13.265], [9.46, 7.758, 5.847], [9.349, 10.088, 11.88], [7.792, 2.586, 6.474], [8.871, 6.288, 5.627], [7.172, 4.085, 12.66], [8.844, 2.204, 12.31], [6.128, 4.889, 14.924], [8.246, 1.367, 5.484], [6.25, 10.284, 11.123], [8.867, 2.793, 7.685], [10.111, 1.453, 10.172], [2.251, 5.004, 8.558], [7.91, 5.144, 8.008], [1.753, 9.934, 12.788], [3.472, 9.816, 8.039], [10.328, 9.233, 9.544], [4.239, 4.401, 19.618], [6.002, 8.054, 18.884], [1.493, 9.531, 23.937], [8.91, 4.549, 15.347], [0.418, 6.068, 19.683], [0.621, 8.121, 18.189], [8.916, 0.262, 17.967], [6.735, 6.033, 23.94], [0.524, 9.753, 20.04], [1.036, 4.423, 17.79], [1.807, 7.781, 22.121], [9.55, 9.536, 23.888], [9.547, 6.04, 23.895], [4.939, 0.4, 14.736], [5.961, 4.26, 18.515], [5.588, 0.783, 23.509], [4.338, 4.29, 21.927], [8.18, 6.036, 22.418], [7.523, 1.894, 14.939], [4.29, 7.518, 19.79], [4.337, 0.783, 21.922], [7.063, 4.285, 22.124], [8.557, 7.013, 16.233], [7.062, 0.784, 22.124], [8.462, 6.072, 20.328], [4.293, 6.043, 23.886], [8.8, 4.553, 18.264], [0.486, 2.384, 19.35], [5.591, 4.285, 23.512], [1.792, 2.415, 17.584], [7.061, 7.785, 22.127], [9.997, 4.243, 19.832], [1.81, 0.783, 22.12], [9.59, 0.785, 21.934], [9.549, 2.534, 23.889], [6.736, 9.535, 23.94], [1.808, 4.287, 22.115], [2.925, 9.532, 22.404], [4.294, 9.536, 23.877], [9.295, 2.586, 14.624], [7.017, 6.011, 18.861], [0.345, 0.783, 23.515], [9.589, 4.287, 21.935], [5.587, 7.784, 23.513], [2.924, 0.782, 18.503], [0.346, 4.284, 23.516], [10.3, 6.215, 16.665], [0.343, 7.782, 23.519], [3.315, 9.619, 20.282], [1.492, 6.03, 23.938], [8.364, 9.611, 20.229], [1.492, 2.537, 23.932], [2.201, 2.217, 15.591], [3.575, 2.483, 20.353], [5.105, 4.526, 16.599], [2.928, 6.035, 22.407], [8.178, 9.535, 22.416], [4.295, 2.536, 23.876], [9.795, 7.735, 19.767], [6.736, 2.534, 23.936], [5.324, 2.582, 16.413], [8.583, 2.554, 20.309], [8.18, 2.534, 22.415], [9.619, 0.922, 19.829], [2.927, 2.536, 22.402], [5.706, 0.431, 19.448], [6.813, 6.234, 16.865], [9.59, 7.782, 21.934], [0.92, 0.15, 17.256], [1.819, 6.438, 17.696], [7.011, 9.743, 18.561], [4.337, 7.783, 21.924], [2.543, 4.954, 12.674], [2.178, 7.058, 15.874], [3.909, 5.88, 17.992], [6.125, 1.222, 15.745], [4.104, 0.824, 19.959], [9.899, 4.441, 16.83], [1.804, 7.484, 14.255], [9.17, 8.835, 15.896], [3.798, 2.271, 13.206], [1.403, 9.214, 14.216], [9.06, 7.609, 11.305], [0.763, 3.735, 13.667], [3.022, 8.183, 18.288], [3.002, 5.983, 20.308], [1.829, 9.605, 18.676], [1.174, 0.958, 12.443], [3.412, 3.438, 17.976], [2.642, 3.37, 14.243], [9.951, 0.75, 14.96], [5.555, 5.988, 20.243], [9.829, 10.368, 16.427], [1.268, 1.557, 10.774], [8.453, 7.654, 18.215], [7.317, 6.682, 13.185], [3.357, 10.173, 12.73]]}, "structure_after_r2SCAN": {"cell_angstrom": [10.5, 10.5, 29.0], "elements": "O O O O Si Si O Si Si Si Si O O Si O O O O Si O O O Si O O O Si Si O Si Si Si Si O O O O Si O O O Si O Si O O O O Si O O O O O O Si Si O Si O O O O O Si O O O O Si O O Hf O O O O O O O O O O O O O O Hf O Hf O Hf O O Hf O O O O O Hf Hf O Hf O O O O O Hf O Hf Hf Hf O Hf O Hf O Hf O O O O O O Hf Hf Hf O Hf O O O Hf Hf Hf O O O O Hf Hf O O O O Ge Ge Ge Ge O O O O O O O Nb O O Nb O O Ge Ge O O O", "tags": "1110011010111111010010010010010001010111011110111000001101001110101001011121111211222112221122121211212122222221122212121212111222121121211211121111111111111111111111111", "positions_angstrom": [[1.767, 3.185, 10.44], [9.722, 4.673, 12.19], [10.445, 2.902, 16.52], [1.158, 9.436, 7.137], [10.282, 9.322, 7.943], [6.534, 5.325, 13.438], [6.739, 10.517, 16.75], [3.871, 9.848, 6.451], [0.832, 5.142, 12.56], [7.702, 5.45, 6.403], [3.87, 0.202, 9.307], [3.33, 7.398, 13.215], [1.092, 5.637, 10.951], [7.569, 7.386, 11.627], [4.111, 6.677, 10.764], [0.663, 6.471, 13.538], [6.388, 6.367, 6.204], [2.507, 0.464, 10.123], [8.786, 3.986, 8.796], [4.925, 8.612, 6.281], [10.3, 4.428, 9.041], [4.45, 1.598, 8.773], [5.206, 7.167, 6.964], [1.192, 8.879, 11.709], [5.641, 7.363, 8.529], [8.546, 9.056, 5.363], [3.764, 6.156, 12.282], [4.771, 2.083, 7.26], [7.656, 3.997, 5.668], [1.233, 4.584, 9.743], [1.164, 9.407, 5.525], [3.706, 4.853, 7.86], [9.131, 0.048, 5.766], [4.895, 4.943, 9.015], [3.899, 6.18, 6.924], [8.108, 3.633, 10.215], [9.299, 10.493, 7.396], [8.505, 3.738, 11.776], [7.582, 0.616, 10.433], [3.616, 4.68, 15.215], [9.624, 7.906, 7.483], [10.181, 8.854, 11.099], [5.114, 5.434, 12.71], [8.992, 0.946, 11.168], [5.075, 9.986, 10.102], [0.422, 7.996, 5.117], [5.823, 0.703, 12.272], [6.785, 6.38, 10.597], [5.372, 6.331, 9.763], [3.931, 3.467, 7.028], [6.352, 2.299, 7.127], [4.395, 0.877, 6.216], [0.125, 0.099, 5.06], [2.744, 9.601, 5.267], [6.834, 8.824, 11.595], [4.55, 0.794, 13.258], [9.46, 7.758, 5.847], [9.429, 10.076, 11.886], [7.792, 2.586, 6.474], [8.871, 6.288, 5.627], [7.26, 4.076, 12.701], [8.911, 2.19, 12.273], [6.295, 5.03, 14.954], [8.246, 1.367, 5.484], [6.329, 10.267, 11.075], [8.867, 2.793, 7.685], [10.187, 1.422, 10.157], [2.251, 5.004, 8.558], [7.91, 5.144, 8.008], [1.843, 9.95, 12.793], [3.472, 9.816, 8.039], [10.38, 9.236, 9.539], [4.421, 4.644, 19.585], [6.186, 8.282, 18.872], [1.725, 9.786, 23.918], [9.091, 4.643, 15.304], [0.609, 6.329, 19.638], [0.781, 8.379, 18.15], [9.114, 0.506, 17.952], [6.968, 6.288, 23.92], [0.736, 9.987, 20.043], [1.157, 4.618, 17.842], [2.04, 8.035, 22.101], [9.783, 9.791, 23.868], [9.779, 6.295, 23.875], [5.093, 0.533, 14.737], [6.127, 4.478, 18.488], [5.82, 1.038, 23.489], [4.57, 4.545, 21.908], [8.412, 6.291, 22.398], [7.734, 1.972, 14.917], [4.492, 7.764, 19.772], [4.57, 1.038, 21.902], [7.296, 4.54, 22.105], [8.724, 7.313, 16.265], [7.294, 1.039, 22.104], [8.661, 6.336, 20.299], [4.526, 6.298, 23.866], [8.953, 4.755, 18.264], [0.711, 2.592, 19.371], [5.824, 4.539, 23.492], [1.971, 2.616, 17.561], [7.294, 8.04, 22.107], [10.208, 4.473, 19.787], [2.043, 1.038, 22.1], [9.822, 1.039, 21.914], [9.782, 2.789, 23.869], [6.969, 9.79, 23.92], [2.04, 4.542, 22.095], [3.158, 9.787, 22.384], [4.527, 9.79, 23.857], [9.496, 2.738, 14.592], [7.203, 6.225, 18.834], [0.577, 1.037, 23.495], [9.821, 4.542, 21.915], [5.82, 8.039, 23.493], [3.128, 1.015, 18.49], [0.578, 4.538, 23.496], [10.397, 6.403, 16.684], [0.575, 8.036, 23.499], [3.534, 9.864, 20.256], [1.724, 6.284, 23.919], [8.584, 9.851, 20.218], [1.725, 2.791, 23.912], [2.388, 2.332, 15.585], [3.789, 2.724, 20.324], [5.227, 4.647, 16.585], [3.16, 6.289, 22.387], [8.41, 9.79, 22.396], [4.527, 2.79, 23.856], [9.984, 8.006, 19.747], [6.968, 2.789, 23.916], [5.54, 2.712, 16.411], [8.806, 2.806, 20.29], [8.412, 2.789, 22.395], [9.827, 1.168, 19.815], [3.159, 2.791, 22.382], [5.923, 0.664, 19.417], [7.016, 6.483, 16.847], [9.822, 8.036, 21.914], [1.13, 0.383, 17.27], [1.953, 6.634, 17.754], [7.223, 9.95, 18.538], [4.569, 8.038, 21.904], [2.64, 4.983, 12.62], [2.291, 7.102, 15.886], [4.055, 6.072, 17.969], [6.314, 1.353, 15.709], [4.324, 1.065, 19.927], [10.023, 4.617, 16.808], [1.913, 7.493, 14.261], [9.357, 9.104, 15.878], [3.923, 2.299, 13.142], [1.481, 9.213, 14.206], [9.156, 7.595, 11.268], [0.903, 3.748, 13.637], [3.183, 8.38, 18.288], [3.196, 6.236, 20.29], [2.034, 9.835, 18.678], [1.259, 0.969, 12.45], [3.595, 3.652, 17.914], [2.811, 3.428, 14.191], [10.25, 0.952, 14.948], [5.741, 6.214, 20.204], [10.042, 10.611, 16.43], [1.332, 1.55, 10.78], [8.62, 7.955, 18.214], [7.416, 6.699, 13.113], [3.451, 10.196, 12.789]]}, "run_times": ["melt and quench of 2 cells with the learned potential PET-MAD, 64 runs (169 atoms): 3,325 to 6,371 s each on 4 vCPUs (AMD EPYC, Intel Xeon).", "r²SCAN relaxation, 128 runs (169 atoms): 109 to 1,990 s each on 16 vCPUs (AMD EPYC, Intel Xeon).", "HSE06 single point, 4 runs (169 atoms): 419 to 728 s each on 16 vCPUs (AMD EPYC, Intel Xeon)."]}